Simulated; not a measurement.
{"material": "amorphous SiO₂/largely crystalline HfO₂ with an oxide layer of Ge", "family": "dipole layers between amorphous silica and largely crystalline hafnia", "design": {"dopant": "Ge", "codopant": null, "share": 50}, "added_cations_1e14_per_cm2": {"Ge": 7.26}, "method": "Learned potentials made this structure. NEP89 quenched the two films, and PET-MAD relaxed them, and then, with every mass set to 25 u, melted the middle of the stack at 5000 K, held it at 3200 K for 4.5 ps, cooled it to 1400 K in 9 ps and then to 100 K, and relaxed it. r²SCAN at 500 eV (PAW, Γ point, dipole correction) then relaxed it for up to 12 steps, towards 0.12 eV/Å. Atoms tagged 0 stayed where the potentials put them, and those tagged 2 moved as one body. The undoped stacks' and crystalline oxides' values were calculated beforehand in the DFT code, with the same PAW files. A threshold shift is the vacuum step of a blank, which is the same stack with a layer of HfO₂, less this stack's.", "check_against_measurements": "This method missed its check: for six elements, differences between mean shifts were 0.32 V off, where 0.25 was allowed and predicting no change gives 0.44. That supports a large change's direction, and not its size. The other quantities are unchecked. No measured shift was compared for Ge.", "limits": "There is no silicon channel, gate metal or fixed charge, and the layer was put at the interface by hand. The potentials have no explicit long-range electrostatics. PET-MAD's energies favour large dipoles more than r²SCAN's do, so it probably exaggerates differences between layers. The slab's free faces can set its gap. The melt's height is fixed by an assumed volume for each oxide, which the added thickness mostly repeats.", "note": "This is one small glass. Its step scatters from glass to glass by 0.6 to 1.2 V, depending on the layer, so only the mean of many is a prediction. A state's shares are as the DFT code divides it among the atoms, and another division would give other shares.", "zero_of_the_shifts": "The blank only adds HfO₂ to HfO₂, which should shift nothing, yet its vacuum step lies 0.26 ± 0.05 V from that of the stack with no layer, for an unknown cause. So the zero of these shifts is unsure by about that much, and those from the blank were mostly more negative than the measured ones.", "threshold_shift_of_all_cells_V": {"mean": 0.011, "standard_error": 0.078, "cells": 122, "mean_from_the_stack_with_no_layer": 0.277}, "r2SCAN": {"vacuum_step_hafnia_less_silica_eV": -1.51, "slab_gap_eV": 4.02, "highest_filled_state_shares": {"O": 0.96, "Si": 0.0, "Hf": 0.04, "Ge": 0.01}, "lowest_empty_state_shares": {"O": 0.56, "Si": 0.01, "Hf": 0.13, "Ge": 0.3}, "threshold_shift_V": 0.776, "largest_force_left_eV_per_angstrom": 0.096, "dopants": {"Ge": {"effective_coordination_number": 4.07, "oxygen_bond_angstrom": 1.764, "share_of_its_oxygens_on_Si": 0.21, "share_of_its_oxygens_on_Hf": 0.69}}, "Si_O_Si_bridges": 44, "oxygens_on_one_Si": 8, "O_O_bonds": 0}, "structure_from_the_learned_potentials": {"cell_angstrom": [10.5, 10.5, 29.0], "elements": "O O Si O O O O O O O Si O O O Si Si O O Si Si O O Si Si O O Si O Si Si O Si Si Si Si Si O Si Si O Si O Si O O O O O Si O O O O O O Si O O O O O O O Si O O Si O O O O O O Hf Hf Hf O O O Hf O O O O O Hf O O O Hf Hf Hf O O O Hf O O O O O Hf O O O O O O O Hf O O O O Hf O Hf O O Hf Hf O O O Hf O O O O O Hf O Hf Hf Hf Hf O Hf O O O Hf O Hf O O Ge O Ge Ge O O O O O Ge Ge O O O Ge Ge O O O O O Ge", "tags": "101000101101001011110110100000111000111111111010111100001000001000010111221122212111221111121222212112122121221211111212211122222221111211122221111111111111111111111111", "positions_angstrom": [[8.49, 8.649, 10.022], [10.096, 2.97, 6.07], [1.143, 9.769, 11.318], [10.276, 7.886, 8.193], [8.275, 9.634, 7.549], [0.673, 5.413, 7.311], [8.205, 4.743, 10.411], [6.567, 9.819, 5.404], [1.135, 6.315, 9.764], [1.399, 0.632, 12.163], [7.968, 6.648, 6.418], [5.791, 6.422, 13.413], [10.433, 0.871, 7.614], [6.603, 4.826, 8.411], [6.265, 7.302, 12.144], [10.237, 1.318, 6.059], [8.362, 4.82, 16.062], [8.462, 1.68, 13.473], [7.826, 1.457, 11.955], [2.263, 5.55, 10.654], [8.426, 7.992, 5.563], [3.766, 2.278, 11.136], [5.1, 2.947, 11.807], [3.906, 7.888, 7.969], [3.529, 6.524, 10.862], [9.047, 0.356, 5.435], [1.273, 0.52, 8.445], [5.052, 3.951, 6.589], [8.095, 9.594, 5.937], [8.754, 8.41, 8.501], [5.646, 4.043, 10.761], [3.782, 8.12, 10.94], [3.15, 2.703, 9.694], [2.573, 0.771, 5.905], [4.541, 2.48, 7.04], [5.128, 10.182, 6.07], [2.452, 8.842, 11.53], [1.791, 1.439, 13.521], [8.673, 8.97, 11.576], [7.766, 7.92, 12.42], [6.669, 5.062, 10.04], [5.094, 8.408, 11.846], [4.248, 2.806, 14.594], [2.716, 4.254, 9.798], [1.809, 5.259, 12.192], [2.347, 10.496, 7.341], [4.741, 3.611, 13.243], [4.578, 6.407, 7.82], [9.239, 3.558, 10.083], [0.031, 3.771, 11.025], [6.376, 6.495, 10.723], [8.568, 2.18, 10.687], [7.896, 7.128, 7.988], [5.435, 1.147, 6.752], [3.135, 2.264, 6.244], [9.962, 4.317, 7.032], [7.964, 10.383, 11.779], [4.354, 2.448, 8.646], [2.32, 7.533, 7.73], [6.473, 6.124, 6.061], [8.878, 5.3, 6.308], [1.109, 0.936, 5.224], [4.059, 8.597, 9.414], [0.96, 6.769, 8.205], [9.624, 3.639, 8.479], [4.681, 8.892, 6.955], [5.628, 5.337, 7.212], [1.875, 1.848, 9.184], [3.78, 10.468, 5.146], [1.442, 8.774, 16.15], [3.366, 1.637, 13.823], [0.953, 10.044, 9.711], [5.786, 5.701, 21.844], [7.041, 2.199, 23.425], [6.769, 3.205, 16.571], [6.102, 2.287, 19.776], [8.509, 5.703, 22.03], [5.787, 2.2, 21.843], [5.749, 0.45, 23.8], [3.178, 7.593, 18.729], [5.747, 7.456, 23.799], [3.303, 3.494, 15.71], [1.366, 0.54, 14.815], [6.767, 4.911, 18.016], [0.494, 3.952, 23.792], [9.625, 7.452, 22.318], [3.258, 0.726, 17.045], [9.815, 7.463, 20.176], [9.459, 9.859, 15.054], [5.485, 0.088, 16.339], [8.668, 0.661, 18.319], [7.043, 9.198, 23.425], [10.338, 1.764, 18.01], [3.261, 2.202, 22.039], [5.789, 9.197, 21.842], [9.623, 3.952, 22.317], [0.495, 0.451, 23.792], [6.943, 7.368, 19.022], [8.511, 9.201, 22.031], [4.676, 3.832, 20.17], [4.546, 9.258, 18.182], [4.373, 7.454, 22.33], [6.708, 10.141, 14.842], [8.19, 7.45, 23.848], [2.935, 3.952, 23.852], [4.656, 7.482, 20.197], [5.747, 3.954, 23.8], [9.882, 3.93, 20.208], [8.188, 3.952, 23.844], [1.786, 9.2, 23.425], [7.138, 4.154, 20.361], [0.493, 7.451, 23.792], [3.632, 6.271, 15.584], [8.08, 1.558, 16.268], [5.577, 5.596, 19.678], [4.073, 9.558, 15.313], [0.794, 2.428, 19.534], [0.537, 5.696, 21.836], [5.611, 1.981, 17.829], [1.787, 5.699, 23.424], [7.042, 5.702, 23.425], [9.929, 0.333, 20.115], [4.709, 0.44, 20.034], [2.125, 9.442, 18.785], [9.624, 0.452, 22.319], [3.259, 9.204, 22.039], [2.934, 0.452, 23.854], [3.259, 5.703, 22.038], [0.534, 2.2, 21.837], [8.19, 0.45, 23.847], [4.375, 0.452, 22.33], [6.997, 9.893, 17.682], [7.734, 6.609, 17.29], [0.408, 9.058, 19.781], [6.141, 9.247, 19.508], [4.375, 3.954, 22.328], [1.611, 4.151, 18.822], [2.618, 5.017, 16.808], [7.928, 2.678, 18.509], [0.536, 9.197, 21.837], [8.507, 2.201, 22.031], [1.788, 2.201, 23.424], [2.933, 7.452, 23.852], [0.631, 5.823, 19.586], [5.488, 1.974, 15.322], [0.862, 4.923, 15.885], [10.201, 8.822, 16.229], [2.396, 1.396, 19.63], [5.293, 6.131, 15.071], [3.363, 0.248, 18.779], [9.77, 9.316, 17.893], [1.581, 6.592, 17.905], [10.278, 9.04, 11.878], [6.266, 1.844, 11.994], [4.085, 5.803, 18.274], [2.513, 10.139, 15.765], [8.418, 4.254, 19.187], [6.338, 7.136, 16.068], [9.797, 5.156, 13.588], [7.271, 0.509, 19.884], [9.835, 5.401, 15.334], [8.177, 0.543, 14.806], [9.302, 5.588, 18.452], [9.471, 7.174, 16.035], [1.877, 7.375, 20.226], [0.977, 2.838, 13.541], [5.755, 4.479, 15.466], [0.479, 4.24, 12.652]]}, "structure_after_r2SCAN": {"cell_angstrom": [10.5, 10.5, 29.0], "elements": "O O Si O O O O O O O Si O O O Si Si O O Si Si O O Si Si O O Si O Si Si O Si Si Si Si Si O Si Si O Si O Si O O O O O Si O O O O O O Si O O O O O O O Si O O Si O O O O O O Hf Hf Hf O O O Hf O O O O O Hf O O O Hf Hf Hf O O O Hf O O O O O Hf O O O O O O O Hf O O O O Hf O Hf O O Hf Hf O O O Hf O O O O O Hf O Hf Hf Hf Hf O Hf O O O Hf O Hf O O Ge O Ge Ge O O O O O Ge Ge O O O Ge Ge O O O O O Ge", "tags": "101000101101001011110110100000111000111111111010111100001000001000010111221122212111221111121222212112122121221211111212211122222221111211122221111111111111111111111111", "positions_angstrom": [[8.482, 8.675, 10.011], [10.096, 2.97, 6.07], [1.171, 9.739, 11.274], [10.276, 7.886, 8.193], [8.275, 9.634, 7.549], [0.673, 5.413, 7.311], [8.211, 4.696, 10.437], [6.567, 9.819, 5.404], [1.145, 6.328, 9.767], [1.396, 0.631, 12.07], [7.968, 6.648, 6.418], [5.834, 6.327, 13.24], [10.433, 0.871, 7.614], [6.603, 4.826, 8.411], [6.316, 7.299, 12.057], [10.237, 1.318, 6.059], [8.43, 4.8, 15.805], [8.503, 1.758, 13.315], [7.834, 1.45, 11.833], [2.317, 5.562, 10.593], [8.426, 7.992, 5.563], [3.738, 2.295, 11.092], [5.108, 2.936, 11.709], [3.906, 7.888, 7.969], [3.577, 6.539, 10.802], [9.047, 0.356, 5.435], [1.273, 0.52, 8.445], [5.052, 3.951, 6.589], [8.095, 9.594, 5.937], [8.754, 8.41, 8.501], [5.632, 4.081, 10.719], [3.822, 8.133, 10.917], [3.128, 2.718, 9.653], [2.573, 0.771, 5.905], [4.541, 2.48, 7.04], [5.128, 10.182, 6.07], [2.492, 8.839, 11.523], [1.83, 1.425, 13.415], [8.714, 8.949, 11.562], [7.811, 7.892, 12.389], [6.695, 5.066, 10.02], [5.145, 8.415, 11.806], [4.306, 2.727, 14.456], [2.734, 4.279, 9.708], [1.898, 5.21, 12.119], [2.347, 10.496, 7.341], [4.752, 3.588, 13.142], [4.578, 6.407, 7.82], [9.243, 3.526, 10.052], [0.064, 3.688, 10.956], [6.435, 6.535, 10.62], [8.568, 2.12, 10.55], [7.896, 7.128, 7.988], [5.435, 1.147, 6.752], [3.135, 2.264, 6.244], [9.962, 4.317, 7.032], [8.022, 10.367, 11.792], [4.354, 2.448, 8.646], [2.32, 7.533, 7.73], [6.473, 6.124, 6.061], [8.878, 5.3, 6.308], [1.109, 0.936, 5.224], [4.074, 8.626, 9.396], [0.96, 6.769, 8.205], [9.624, 3.639, 8.479], [4.681, 8.892, 6.955], [5.628, 5.337, 7.212], [1.852, 1.86, 9.169], [3.78, 10.468, 5.146], [1.577, 8.684, 15.818], [3.421, 1.554, 13.694], [0.978, 10.007, 9.676], [5.932, 5.69, 21.517], [7.187, 2.188, 23.098], [6.897, 3.172, 16.292], [6.262, 2.279, 19.476], [8.656, 5.692, 21.703], [5.933, 2.189, 21.516], [5.895, 0.439, 23.473], [3.308, 7.579, 18.409], [5.894, 7.445, 23.472], [3.386, 3.392, 15.594], [1.413, 0.531, 14.711], [6.897, 4.9, 17.754], [0.64, 3.941, 23.464], [9.772, 7.44, 21.991], [3.422, 0.687, 16.732], [9.956, 7.471, 19.848], [9.559, 9.779, 14.701], [5.614, 0.012, 16.068], [8.808, 0.65, 18.006], [7.189, 9.187, 23.098], [10.473, 1.756, 17.694], [3.408, 2.191, 21.712], [5.936, 9.185, 21.514], [9.77, 3.94, 21.99], [0.641, 0.44, 23.465], [7.083, 7.347, 18.759], [8.657, 9.189, 21.704], [4.813, 3.811, 19.852], [4.701, 9.24, 17.868], [4.52, 7.443, 22.002], [6.827, 10.093, 14.568], [8.337, 7.438, 23.521], [3.082, 3.94, 23.524], [4.786, 7.483, 19.874], [5.894, 3.943, 23.473], [10.011, 3.926, 19.881], [8.335, 3.94, 23.516], [1.932, 9.189, 23.098], [7.283, 4.129, 20.072], [0.64, 7.44, 23.465], [3.654, 6.223, 15.36], [8.212, 1.485, 16.016], [5.694, 5.578, 19.37], [4.193, 9.481, 15.031], [0.91, 2.403, 19.224], [0.683, 5.684, 21.508], [5.756, 1.924, 17.557], [1.934, 5.688, 23.097], [7.189, 5.69, 23.098], [10.095, 0.34, 19.794], [4.842, 0.409, 19.736], [2.283, 9.447, 18.481], [9.77, 0.441, 21.992], [3.405, 9.193, 21.712], [3.081, 0.441, 23.527], [3.406, 5.692, 21.711], [0.68, 2.188, 21.51], [8.336, 0.439, 23.52], [4.521, 0.441, 22.003], [7.154, 9.827, 17.39], [7.829, 6.626, 17.014], [0.56, 9.056, 19.456], [6.279, 9.226, 19.211], [4.522, 3.943, 22.001], [1.733, 4.146, 18.516], [2.669, 4.948, 16.596], [8.067, 2.677, 18.193], [0.682, 9.186, 21.51], [8.653, 2.189, 21.704], [1.934, 2.19, 23.096], [3.08, 7.44, 23.525], [0.742, 5.827, 19.272], [5.609, 1.919, 15.081], [0.927, 4.863, 15.642], [10.341, 8.794, 15.9], [2.547, 1.428, 19.272], [5.315, 6.081, 14.888], [3.516, 0.252, 18.469], [9.933, 9.326, 17.556], [1.672, 6.601, 17.609], [10.322, 8.993, 11.832], [6.269, 1.818, 11.851], [4.179, 5.769, 18.001], [2.645, 10.078, 15.498], [8.538, 4.259, 18.869], [6.36, 7.11, 15.868], [9.851, 5.171, 13.375], [7.419, 0.492, 19.582], [9.911, 5.39, 15.113], [8.293, 0.495, 14.545], [9.42, 5.592, 18.141], [9.567, 7.157, 15.749], [2.014, 7.372, 19.907], [1.05, 2.834, 13.463], [5.803, 4.451, 15.311], [0.553, 4.207, 12.538]]}, "run_times": ["melt and quench of 2 cells with the learned potential PET-MAD, 64 runs (168 atoms): 2,081 to 5,471 s each on 4 vCPUs (AMD EPYC, Intel Xeon).", "r²SCAN relaxation, 127 runs (168 atoms): 105 to 749 s each on 16 vCPUs (AMD EPYC, Intel Xeon).", "HSE06 single point, 4 runs (168 atoms): 431 to 1,491 s each on 16 vCPUs (AMD EPYC, Intel Xeon)."]}